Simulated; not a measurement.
{"subject": "Diffusion of Nb along the coincidence interface of Mo(001) with TiN(001)", "series": ["Solutes and the host's own atoms diffusing along the coincidence interface of Mo(001) with TiN(001), in which the moving element changes", "Diffusion of Nb along interfaces of Mo (bcc), in which the liner or cap changes"], "method": "Plane-wave PAW r²SCAN, at a cutoff of 510 eV, with no spin–orbit coupling, zero-point energy, tunnelling or entropy. The periodic cell has 146 sites and one defect, 8.9 Å from its images. Its size is fixed, as are the atoms at its second interface, 15.0 Å away through the Mo and 8.6 Å on the other side. The perfect crystal's cell has 128 sites, and meshes that are about as dense. A learned potential proposed the defect's forms and the hops between them, some of several atoms at once, from 4.5 Å into the Mo, where heights are negative, to 1.0 Å beyond the interface. The guest wasn't tried on the sites of the TiN or inside that, where it may lie lower. An optimiser of ours then relaxed on r²SCAN's forces the forms that might be lowest, and the forms and saddles of the lowest routes, aiming at 0.03 eV/Å, on 5 k-points and with a Gaussian smearing of 0.25 eV. Those runs had no spin. It passed by those of the host's hops that the potential, corrected by the case's DFT results, put about 0.3 eV or more under their route's top. Hops in which atoms pass from site to site in a ring round the cell were left out. Each relaxed hop was traced from end to end, in steps that move no atom by more than about 1 Å, so a short one may have no points but its ends and its top. No frequencies were calculated. Each energy is a single point on 33 k-points, with a search for lower electronic states, extrapolated from a smearing of 0.15 eV. There the program solves a few k-points and interpolates to the rest, and the search's trials take a coarser mesh. The other methods are such single points on r²SCAN's deciding structures, on 33 k-points, scaled to their own volume of Mo: PBEsol (480 eV, lengths × 0.9932) and RPBE (480 eV, lengths × 1.008). Lengths, charges and moments are r²SCAN's. A route is a chain of hops that carries Nb on without end, at least partly along the named direction, and its migration barrier is its highest point over that defect's lowest form. A guest and its vacancy or extra atom travel together, within about half the cell's width, so routes on which they part are left out. Each activation energy counts from the lowest state in its own cell, so where the interface binds the mover it can have a higher one than the crystal and still carry more. An activation energy adds the cost of forming that defect from the lowest state of Nb in the same cell, with the host's atoms taken from or given to the perfect crystal.", "known_errors": "In random cases without a gap, a second search, twice as hard and on another potential, changed the easiest direction's value by 0.03 eV on average (2% of the mean value), and by over 0.1 eV in 4 of 32, and the other direction's by 0.02 eV on average (1% of the mean value), and by over 0.1 eV in 3 of 32. In tests, mostly of metals' grain boundaries, a new search in a cell of about twice the area changed the easiest direction's value by 0.15 eV on average (8% of the mean value), and by over 0.1 eV in 7 of 12, and the other direction's by 0.13 eV on average (6% of the mean value), and by over 0.1 eV in 3 of 11. One ordered boundary or interface at 0 K isn't a real one, which is more disordered and has many routes.", "lab_check": "This sort missed its lab check, of activation energies along wires' interfaces. Differences between liners or caps were off by 0.39 eV, or 128% of their measured size. Real liners and caps are often amorphous, and ours are crystals.", "clean_interface": {"method": "r²SCAN", "surface_cells_of_wire_and_partner": [8, 9], "angle_between_their_shortest_lattice_vectors_deg": 45.0, "wire_strain_percent": 0, "partner_principal_strains_percent": [-0.7, -0.7], "wire_thickness_A": 15.0, "partner_thickness_A": 8.7, "wire_atoms_in_a_full_layer": 8, "wire_atoms_added_at_the_interface": 2, "wires_outer_layers": [{"atoms": 10, "spacing_from_the_partners_first_layer_A": 2.23}], "pairs_across_the_interface": {"Mo-N": {"shortest_A": 2.03, "within_2.7_A": {"pairs_per_nm2": 11.3, "mean_A": 2.19}}, "Mo-Ti": {"shortest_A": 2.56, "within_3.77_A": {"pairs_per_nm2": 46.6, "mean_A": 3.04}}}, "work_of_separation_J_m2": 2.38, "parted_face": "The faces keep the interface's own arrangement or number of atoms, so they aren't both perfect.", "work_of_adhesion_against_a_perfect_face_J_m2": 2.26, "work_of_parting_one_layer_within_the_wire_J_m2": 4.89, "found_by": "learned potentials' searches over translations and the number of the wire's atoms, with the lowest forms relaxed in r²SCAN. The orientation and termination were chosen, and the interface was kept sharp."}, "in_the_perfect_crystal": [{"defect": "Nb on a site", "searched": {"PET-MAD": {"starts": 5, "forms": 1}, "r²SCAN": {"forms": 1}}, "forms": [{"form": "A", "Nb": {"neighbours_A": {"Mo": [2.75, 2.75, 2.75, 2.75, 2.75, 2.75, 2.75, 2.75, 3.16, 3.16, 3.16, 3.16, 3.16, 3.16]}, "next_atom_beyond_those_A": 4.46, "Voronoi_volume_A3": 15.9, "from_the_nearest_Mo_site_A": 0.0, "Bader_charge_e": 0.69}, "over_the_lowest_form_eV": {"r²SCAN": 0.0}}], "lowest_form_over_the_lowest_state_of_Nb_here_eV": {"r²SCAN": 0.0, "PBEsol": 0.0, "RPBE": 0.0}}, {"defect": "Nb in place of Mo, with one Mo vacancy", "searched": {"PET-MAD": {"starts": 25, "forms": 5, "paths": 16}, "r²SCAN": {"forms": 5, "paths": 3, "further_tops_looked_at": 1}}, "forms": [{"form": "A", "Nb": {"neighbours_A": {"Mo": [2.74, 2.74, 2.74, 2.74, 2.75, 2.75, 2.75, 2.75, 3.16, 3.16, 3.16, 3.16, 3.19, 3.19]}, "next_atom_beyond_those_A": 4.46, "Voronoi_volume_A3": 15.9, "from_the_nearest_Mo_site_A": 0.0, "Bader_charge_e": 0.67}, "emptiest_Mo_site_before_it_was_emptied": {"neighbours_A": {"Mo": [2.73, 2.73, 2.73, 2.73, 2.73, 2.73, 2.73, 2.73, 3.15, 3.15, 3.15, 3.15, 3.15, 3.15]}, "next_atom_beyond_those_A": 4.46, "Voronoi_volume_A3": 15.6}, "nearest_atom_to_that_site_now_A": 2.71, "Nb_to_that_A": 6.3, "over_the_lowest_form_eV": {"r²SCAN": 0.0}}, {"form": "B", "Nb": {"neighbours_A": {"Mo": [2.74, 2.75, 2.75, 2.75, 2.75, 2.75, 2.75, 2.77, 3.16, 3.16, 3.16, 3.16, 3.16, 3.17]}, "next_atom_beyond_those_A": 4.46, "Voronoi_volume_A3": 16.0, "from_the_nearest_Mo_site_A": 0.0, "Bader_charge_e": 0.69}, "emptiest_Mo_site_before_it_was_emptied": {"neighbours_A": {"Mo": [2.73, 2.73, 2.73, 2.73, 2.73, 2.73, 2.73, 2.73, 3.15, 3.15, 3.15, 3.15, 3.15, 3.15]}, "next_atom_beyond_those_A": 4.46, "Voronoi_volume_A3": 15.6}, "nearest_atom_to_that_site_now_A": 2.7, "Nb_to_that_A": 5.22, "over_the_lowest_form_eV": {"r²SCAN": 0.01}}, {"form": "C", "Nb": {"neighbours_A": {"Mo": [2.75, 2.75, 2.75, 2.75, 2.75, 2.75, 2.75, 2.75, 3.15, 3.15, 3.15, 3.15, 3.17, 3.17]}, "next_atom_beyond_those_A": 4.45, "Voronoi_volume_A3": 15.9, "from_the_nearest_Mo_site_A": 0.01, "Bader_charge_e": 0.69}, "emptiest_Mo_site_before_it_was_emptied": {"neighbours_A": {"Mo": [2.73, 2.73, 2.73, 2.73, 2.73, 2.73, 2.73, 2.73, 3.15, 3.15, 3.15, 3.15, 3.15, 3.15]}, "next_atom_beyond_those_A": 4.46, "Voronoi_volume_A3": 15.6}, "nearest_atom_to_that_site_now_A": 2.7, "Nb_to_that_A": 4.44, "over_the_lowest_form_eV": {"r²SCAN": 0.02}}, {"form": "D", "Nb": {"neighbours_A": {"Mo": [2.72, 2.72, 2.72, 2.76, 2.77, 2.77, 2.82, 3.11, 3.11, 3.11, 3.2, 3.2, 3.2]}, "next_atom_beyond_those_A": 4.36, "Voronoi_volume_A3": 17.7, "from_the_nearest_Mo_site_A": 0.09, "Bader_charge_e": 0.72}, "emptiest_Mo_site_before_it_was_emptied": {"neighbours_A": {"Mo": [2.73, 2.73, 2.73, 2.73, 2.73, 2.73, 2.73, 2.73, 3.15, 3.15, 3.15, 3.15, 3.15, 3.15]}, "next_atom_beyond_those_A": 4.46, "Voronoi_volume_A3": 15.6}, "nearest_atom_to_that_site_now_A": 2.64, "Nb_to_that_A": 2.64, "over_the_lowest_form_eV": {"r²SCAN": 0.03}}], "lowest_form_over_the_lowest_state_of_Nb_here_eV": {"r²SCAN": 3.05, "PBEsol": 2.97, "RPBE": 2.75}, "main_hops": [{"hop": 1, "between_forms": ["D", "D"], "atoms_that_move_A": [["Nb", 2.55]], "Nb_at_the_top": {"neighbours_A": {"Mo": [2.69, 2.69, 2.69, 2.7, 2.7, 2.7]}, "next_atom_beyond_those_A": 3.38, "Voronoi_volume_A3": 19.8, "Bader_charge_e": 0.71}, "top_over_its_two_ends_eV": {"r²SCAN": [1.14, 1.14]}, "top_over_the_lowest_form_eV": {"r²SCAN": 1.17}}, {"hop": 2, "between_forms": ["D", "C"], "atoms_that_move_A": [["Mo", 2.68]], "Mo_at_the_top": {"neighbours_A": {"Mo": [2.65, 2.66, 2.66, 2.71, 2.71, 2.71]}, "next_atom_beyond_those_A": 3.19, "Voronoi_volume_A3": 19.3, "Bader_charge_e": 0.1}, "top_over_its_two_ends_eV": {"r²SCAN": [1.36, 1.37]}, "top_over_the_lowest_form_eV": {"r²SCAN": 1.39}}], "lowest_route_in_any_direction": {"hops_in_a_repeat": 7, "repeat_A": 2.74, "highest_hop": 2, "migration_barrier_eV": {"r²SCAN": 1.39, "PBEsol": 1.29, "RPBE": 1.24}}}, {"defect": "Nb as an interstitial, or on a site beside an interstitial Mo atom", "not_calculated": "The learned potential put this defect's forms, and any routes that it found, over 1 eV above another's."}], "at_the_interface": [{"defect": "Nb on a site", "searched": {"PET-MAD": {"starts": 29, "forms": 15}, "r²SCAN": {"forms": 1}}, "forms": [{"form": "A", "Nb": {"height_A": -1.25, "neighbours_A": {"N": [2.35], "Mo": [2.8, 2.8, 2.8, 2.81]}, "next_atom_beyond_those_A": 3.17, "Voronoi_volume_A3": 18.0, "from_the_nearest_Mo_site_A": 0.04, "Bader_charge_e": 0.93}, "over_the_lowest_form_eV": {"r²SCAN": 0.0}}], "lowest_form_over_the_lowest_state_of_Nb_here_eV": {"r²SCAN": 0.0, "PBEsol": 0.0, "RPBE": 0.0}}, {"defect": "Nb in place of Mo, with one Mo vacancy", "searched": {"PET-MAD": {"starts": 197, "forms": 225, "paths": 560}, "r²SCAN": {"forms": 24, "paths": 15, "further_tops_looked_at": 12}}, "forms": [{"form": "A", "Nb": {"height_A": -1.23, "neighbours_A": {"N": [2.33]}, "next_atom_beyond_those_A": 2.8, "Voronoi_volume_A3": 18.1, "from_the_nearest_Mo_site_A": 0.05, "Bader_charge_e": 0.93}, "emptiest_Mo_site_before_it_was_emptied": {"height_A": -1.83, "neighbours_A": {"Ti": [2.56], "Mo": [2.6, 2.61, 2.61, 2.61, 2.74, 2.86, 2.86, 2.86, 2.86]}, "next_atom_beyond_those_A": 3.54, "Voronoi_volume_A3": 15.3}, "nearest_atom_to_that_site_now_A": 2.48, "Nb_to_that_A": 6.32, "over_the_lowest_form_eV": {"r²SCAN": 0.0}}, {"form": "B", "Nb": {"height_A": -1.18, "neighbours_A": {"N": [2.69, 2.71], "Ti": [2.78, 2.79], "Mo": [2.79, 2.81, 2.87, 2.87, 3.05, 3.06, 3.06, 3.07, 3.28]}, "next_atom_beyond_those_A": 3.94, "Voronoi_volume_A3": 17.1, "from_the_nearest_Mo_site_A": 1.34, "Bader_charge_e": 0.52}, "emptiest_Mo_site_before_it_was_emptied": {"height_A": -0.82, "neighbours_A": {"N": [2.04]}, "next_atom_beyond_those_A": 2.52, "Voronoi_volume_A3": 15.1}, "nearest_atom_to_that_site_now_A": 1.36, "Nb_to_that_A": 1.36, "over_the_lowest_form_eV": {"r²SCAN": 0.85}}, {"form": "C", "Nb": {"height_A": -0.86, "neighbours_A": {"N": [2.07]}, "next_atom_beyond_those_A": 2.51, "Voronoi_volume_A3": 15.6, "from_the_nearest_Mo_site_A": 0.07, "Bader_charge_e": 0.56}, "emptiest_Mo_site_before_it_was_emptied": {"height_A": -1.19, "neighbours_A": {"N": [2.3], "Mo": [2.6, 2.61, 2.67, 2.67, 2.86], "Ti": [2.78]}, "next_atom_beyond_those_A": 3.15, "Voronoi_volume_A3": 16.3}, "nearest_atom_to_that_site_now_A": 2.44, "Nb_to_that_A": 4.12, "over_the_lowest_form_eV": {"r²SCAN": 2.13}}], "lowest_form_over_the_lowest_state_of_Nb_here_eV": {"r²SCAN": 0.38, "PBEsol": 0.42, "RPBE": 0.32}, "main_hops": [{"hop": 1, "between_forms": ["C", "one that isn't listed"], "atoms_that_move_A": [["Mo", 2.53]], "Mo_at_the_top": {"height_A": -1.37, "neighbours_A": {"Mo": [2.41, 2.43], "N": [2.6], "Ti": [2.67]}, "next_atom_beyond_those_A": 2.94, "Voronoi_volume_A3": 18.0, "Bader_charge_e": -0.05}, "top_over_the_lowest_form_eV": {"r²SCAN": 2.42}}, {"hop": 2, "between_forms": ["C", "B"], "atoms_that_move_A": [["Mo", 2.41], ["Nb", 1.32]], "Nb_at_the_top": {"height_A": -0.94, "neighbours_A": {"N": [2.13], "Mo": [2.52, 2.66, 2.69, 2.82], "Ti": [2.75]}, "next_atom_beyond_those_A": 2.94, "Voronoi_volume_A3": 16.3, "Bader_charge_e": 0.59}, "top_over_its_two_ends_eV": {"r²SCAN": [0.3, 1.58]}, "top_over_the_lowest_form_eV": {"r²SCAN": 2.43}}], "lowest_route_along_[010]": {"hops_in_a_repeat": 14, "repeat_A": {"[010]": 6.3, "[-100]": 6.3}, "highest_hop": 2, "migration_barrier_eV": {"r²SCAN": 2.43, "PBEsol": 2.42, "RPBE": 2.25}}, "lowest_route_along_[-100]": {"hops_in_a_repeat": 14, "repeat_A": {"[010]": 6.3, "[-100]": 6.3}, "highest_hop": 2, "migration_barrier_eV": {"r²SCAN": 2.43, "PBEsol": 2.42, "RPBE": 2.25}}}, {"defect": "Nb as an interstitial, or on a site beside an interstitial Mo atom", "searched": {"PET-MAD": {"starts": 258, "forms": 163, "paths": 966}, "r²SCAN": {"forms": 28, "paths": 15, "further_tops_looked_at": 18}}, "forms": [{"form": "A", "Nb": {"height_A": -1.17, "neighbours_A": {"N": [2.3]}, "next_atom_beyond_those_A": 2.81, "Voronoi_volume_A3": 18.0, "from_the_nearest_Mo_site_A": 0.26, "Bader_charge_e": 0.94}, "Mo_atom_farthest_off_a_site": {"height_A": -1.97, "neighbours_A": {"Mo": [2.34, 2.45, 2.45, 2.59, 2.6, 2.81, 2.83, 2.84], "Nb": [2.82], "Ti": [3.07]}, "next_atom_beyond_those_A": 3.73, "Voronoi_volume_A3": 14.0, "from_the_nearest_Mo_site_A": 1.29}, "Nb_to_that_A": 2.82, "host_atoms_well_off_their_sites": 2, "over_the_lowest_form_eV": {"r²SCAN": 0.0}}, {"form": "B", "Nb": {"height_A": -1.16, "neighbours_A": {"N": [2.3]}, "next_atom_beyond_those_A": 2.8, "Voronoi_volume_A3": 18.0, "from_the_nearest_Mo_site_A": 0.26, "Bader_charge_e": 0.94}, "Mo_atom_farthest_off_a_site": {"height_A": -1.97, "neighbours_A": {"Mo": [2.34, 2.45, 2.46, 2.59, 2.59, 2.81, 2.85, 2.85], "Nb": [2.82], "Ti": [3.07]}, "next_atom_beyond_those_A": 3.72, "Voronoi_volume_A3": 14.0, "from_the_nearest_Mo_site_A": 1.3}, "Nb_to_that_A": 2.82, "host_atoms_well_off_their_sites": 2, "over_the_lowest_form_eV": {"r²SCAN": 0.01}}, {"form": "C", "Nb": {"height_A": -1.03, "neighbours_A": {"N": [2.21]}, "next_atom_beyond_those_A": 2.71, "Voronoi_volume_A3": 17.3, "from_the_nearest_Mo_site_A": 0.26, "Bader_charge_e": 0.8}, "Mo_atom_farthest_off_a_site": {"height_A": -2.36, "neighbours_A": {"Mo": [2.48, 2.54, 2.57, 2.59, 2.7, 2.77, 2.78, 2.96, 3.14]}, "next_atom_beyond_those_A": 3.21, "Voronoi_volume_A3": 15.8, "from_the_nearest_Mo_site_A": 1.56}, "Nb_to_that_A": 6.08, "host_atoms_well_off_their_sites": 3, "over_the_lowest_form_eV": {"r²SCAN": 0.07}}, {"form": "D", "Nb": {"height_A": -1.13, "neighbours_A": {"N": [2.29], "Mo": [2.69, 2.74, 2.79, 2.8, 2.9], "Ti": [2.82]}, "next_atom_beyond_those_A": 3.12, "Voronoi_volume_A3": 17.3, "from_the_nearest_Mo_site_A": 0.18, "Bader_charge_e": 0.74}, "Mo_atom_farthest_off_a_site": {"height_A": -1.97, "neighbours_A": {"Mo": [2.37, 2.43, 2.45, 2.57, 2.58, 2.75, 2.82, 2.85, 2.89], "Ti": [3.06]}, "next_atom_beyond_those_A": 3.72, "Voronoi_volume_A3": 13.9, "from_the_nearest_Mo_site_A": 1.35}, "Nb_to_that_A": 4.52, "host_atoms_well_off_their_sites": 2, "over_the_lowest_form_eV": {"r²SCAN": 0.27}}, {"form": "E", "Nb": {"height_A": -1.12, "neighbours_A": {"N": [2.23]}, "next_atom_beyond_those_A": 2.82, "Voronoi_volume_A3": 17.5, "from_the_nearest_Mo_site_A": 0.19, "Bader_charge_e": 0.88}, "Mo_atom_farthest_off_a_site": {"height_A": -1.82, "neighbours_A": {"Mo": [2.4, 2.4, 2.54, 2.67, 2.7, 2.7, 2.88, 2.93], "Nb": [2.94], "Ti": [3.01]}, "next_atom_beyond_those_A": 3.44, "Voronoi_volume_A3": 14.8, "from_the_nearest_Mo_site_A": 1.68}, "Nb_to_that_A": 2.94, "host_atoms_well_off_their_sites": 2, "over_the_lowest_form_eV": {"r²SCAN": 1.01}}, {"form": "F", "Nb": {"height_A": -1.96, "neighbours_A": {"Mo": [2.39, 2.48, 2.48, 2.64, 2.64, 2.8, 2.83, 2.89, 2.9], "Ti": [3.05]}, "next_atom_beyond_those_A": 3.72, "Voronoi_volume_A3": 14.5, "from_the_nearest_Mo_site_A": 1.35, "Bader_charge_e": 0.16}, "host_atoms_well_off_their_sites": 1, "over_the_lowest_form_eV": {"r²SCAN": 1.23}}], "lowest_form_over_the_lowest_state_of_Nb_here_eV": {"r²SCAN": 2.18, "PBEsol": 2.01, "RPBE": 2.02}, "main_hops": [{"hop": 1, "between_forms": ["D", "F"], "atoms_that_move_A": [["Mo", 2.65], ["Mo", 1.67], ["Nb", 1.51]], "Nb_at_the_top": {"height_A": -1.83, "neighbours_A": {"Mo": [2.46, 2.5, 2.53, 2.59, 2.68, 2.71, 2.87, 2.92, 3.0], "Ti": [3.01]}, "next_atom_beyond_those_A": 3.44, "Voronoi_volume_A3": 15.1, "Bader_charge_e": 0.26}, "top_over_its_two_ends_eV": {"r²SCAN": [1.39, 0.43]}, "top_over_the_lowest_form_eV": {"r²SCAN": 1.65}}, {"hop": 2, "between_forms": ["one that isn't listed", "F"], "atoms_that_move_A": [["Mo", 1.48]], "Mo_at_the_top": {"height_A": -2.97, "neighbours_A": {"Mo": [2.38, 2.6, 2.7, 2.75, 2.8, 2.94, 3.0, 3.08], "Nb": [2.57]}, "next_atom_beyond_those_A": 3.31, "Voronoi_volume_A3": 16.5, "Bader_charge_e": -0.13}, "top_over_the_lowest_form_eV": {"r²SCAN": 1.66}}, {"hop": 3, "between_forms": ["E", "D"], "atoms_that_move_A": [["Mo", 1.99], ["Mo", 1.72]], "Mo_at_the_top": {"height_A": -1.2, "neighbours_A": {"Mo": [2.42, 2.48, 2.54, 2.67, 2.84, 2.85], "Ti": [2.59], "N": [2.8]}, "next_atom_beyond_those_A": 3.09, "Voronoi_volume_A3": 15.7, "Bader_charge_e": -0.17}, "top_over_its_two_ends_eV": {"r²SCAN": [0.66, 1.41]}, "top_over_the_lowest_form_eV": {"r²SCAN": 1.68}}], "lowest_route_along_[010]": {"hops_in_a_repeat": 28, "repeat_A": {"[010]": 6.3, "[-100]": 6.3}, "highest_hop": 3, "migration_barrier_eV": {"r²SCAN": 1.68, "PBEsol": 1.72, "RPBE": 1.57}}, "lowest_route_along_[-100]": {"hops_in_a_repeat": 28, "repeat_A": {"[010]": 6.3, "[-100]": 6.3}, "highest_hop": 3, "migration_barrier_eV": {"r²SCAN": 1.68, "PBEsol": 1.72, "RPBE": 1.57}}}], "result": {"in the perfect crystal": {"carried_in_r²SCAN_by": "Nb in place of Mo, with one Mo vacancy", "activation_energy_eV": {"r²SCAN": 4.44, "PBEsol": 4.26, "RPBE": 3.99}}, "along [010]": {"carried_in_r²SCAN_by": "Nb in place of Mo, with one Mo vacancy", "activation_energy_eV": {"r²SCAN": 2.81, "PBEsol": 2.84, "RPBE": 2.57}}, "along [-100]": {"carried_in_r²SCAN_by": "Nb in place of Mo, with one Mo vacancy", "activation_energy_eV": {"r²SCAN": 2.81, "PBEsol": 2.84, "RPBE": 2.57}}, "segregation_energy_eV_negative_if_bound": {"r²SCAN": -0.58, "PBEsol": -0.56, "RPBE": -0.52}, "easiest_top_over_the_lowest_state_in_the_perfect_crystal_eV": {"r²SCAN": 2.23, "PBEsol": 2.28, "RPBE": 2.05}, "easiest_direction_less_the_perfect_crystal_eV": {"r²SCAN": -1.63, "PBEsol": -1.42, "RPBE": -1.42}, "agreement": "The methods agree on the sign. In r²SCAN, PBEsol and RPBE the activation energy is lower along the interface. They span 0.21 eV, or 13% of the largest.", "with_the_segregation_energy_counted": {"about": "That difference plus the segregation energy is the change in the activation energy of the flux of Nb, while it's dilute and in equilibrium with the perfect crystal. A strongly bound one soon fills its sites, and then gains less.", "easiest_direction_less_the_perfect_crystal_eV": {"r²SCAN": -2.21, "PBEsol": -1.98, "RPBE": -1.94}, "agreement": "The methods agree on the sign. In r²SCAN, PBEsol and RPBE that flux has a lower activation energy along the interface. They span 0.27 eV, or 12% of the largest."}, "log10_rates": {"about": "The common logarithm of (kT/h) exp(−E/kT), per second, with that activation energy as E. The prefactor is assumed, and entropies and correlation are left out, so it may be off by a few powers of ten.", "at_100_C": {"easiest direction": {"r²SCAN": -25.1, "PBEsol": -25.5, "RPBE": -21.8, "spread": 3.7}, "perfect crystal": {"r²SCAN": -47.1, "PBEsol": -44.6, "RPBE": -41.0, "spread": 6.1}}, "at_400_C": {"easiest direction": {"r²SCAN": -7.9, "PBEsol": -8.1, "RPBE": -6.1, "spread": 2.0}, "perfect crystal": {"r²SCAN": -20.1, "PBEsol": -18.7, "RPBE": -16.7, "spread": 3.4}}}}, "structures": {"of": "Nb in place of Mo, with one Mo vacancy, at the interface, relaxed in r²SCAN", "cell_A": [[6.3013, 6.3013, 0.0], [-6.3013, 6.3013, 0.0], [-0.3913, -0.3913, 23.6406]], "interface_at_z_A": 11.82, "symbols": "Ti N Ti N Ti N Ti N Ti N Ti N Ti N Ti N Ti N Mo Mo Mo Mo Mo Mo Mo Mo Ti N Ti N Ti N Ti N Ti N Ti N Ti N Ti N Ti N Ti N Ti N Ti N Ti N Ti N Ti N Ti N Ti N Ti N Ti N Ti N Ti N Ti N Ti N Ti N Ti N Ti N Ti N Mo Mo Mo Mo Mo Mo Mo Mo Mo Mo Mo Mo Mo Mo Mo Mo Mo Mo Mo Mo Mo Mo Mo Mo Mo Mo Mo Mo Mo Mo Mo Mo Mo Mo Mo Mo Mo Mo Mo Mo Mo Mo Mo Mo Mo Mo Mo Mo Mo Mo Mo Mo Mo Mo Mo Mo Mo Mo Mo Mo Mo Mo Mo Mo Nb", "lowest_form_A": [[6.43, -4.07, 19.22], [6.33, -6.25, 19.46], [2.11, 0.07, 19.35], [2.19, -2.01, 19.34], [4.27, -2.09, 19.35], [4.25, -4.17, 19.46], [10.57, 0.07, 19.35], [10.54, -2.02, 19.36], [6.41, 4.2, 19.25], [6.34, 2.15, 19.35], [8.4, 2.21, 19.25], [8.48, 0.04, 19.36], [8.42, -2.08, 19.26], [2.19, 2.15, 19.35], [4.27, 2.18, 19.27], [4.27, 0.07, 19.15], [6.38, 0.07, 19.27], [6.35, -2.0, 19.35], [5.86, 5.15, 21.56], [5.78, -4.72, 21.58], [9.35, 1.66, 21.56], [2.71, -1.48, 21.5], [2.71, 1.81, 21.5], [9.28, -1.22, 21.51], [6.01, -1.49, 21.5], [6.02, 1.83, 21.51], [6.36, 2.16, 12.81], [6.36, 0.04, 12.76], [8.4, 0.12, 12.98], [8.46, -2.04, 13.02], [4.32, 4.2, 12.98], [4.24, 2.16, 12.75], [4.32, 0.12, 12.96], [4.25, -2.04, 13.02], [6.36, -2.09, 12.98], [6.36, -4.14, 12.91], [8.41, -4.14, 12.99], [2.16, 0.06, 13.02], [2.1, -2.1, 12.98], [8.48, 2.16, 12.77], [4.3, -4.14, 12.98], [10.56, 0.06, 13.03], [6.36, -6.19, 12.98], [6.36, 4.28, 12.77], [6.36, 0.07, 15.01], [6.36, -2.03, 15.07], [8.46, -2.04, 15.06], [2.16, 2.16, 15.07], [4.27, 2.16, 15.01], [4.26, 0.06, 15.03], [4.25, -2.04, 15.04], [4.25, -4.14, 15.08], [6.36, -4.14, 15.11], [0.06, 0.05, 15.09], [2.16, 0.05, 15.04], [2.16, -2.04, 15.06], [8.45, 2.16, 15.04], [8.46, 0.06, 15.06], [10.56, 0.06, 15.06], [10.56, -2.04, 15.06], [6.36, 4.25, 15.04], [6.36, 2.16, 14.96], [6.34, -2.02, 17.2], [6.36, -4.14, 17.19], [2.18, 2.14, 17.2], [2.15, 0.06, 17.2], [4.25, 0.05, 17.19], [4.26, -2.05, 17.2], [4.25, -4.16, 17.25], [10.56, 0.06, 17.22], [6.34, -6.25, 17.25], [6.36, 4.26, 17.17], [2.17, -2.02, 17.19], [8.46, 2.16, 17.17], [8.49, 0.06, 17.21], [8.46, -2.04, 17.18], [10.56, -2.01, 17.21], [4.26, 2.17, 17.16], [6.35, 2.15, 17.16], [6.36, 0.06, 17.16], [1.26, 0.19, 23.03], [7.54, -2.96, 23.0], [4.39, -2.94, 23.04], [4.39, 0.19, 22.95], [4.39, 3.32, 23.0], [10.68, 0.19, 23.18], [7.52, 0.2, 23.0], [7.53, 3.33, 23.0], [3.22, 2.16, 0.99], [9.49, -1.0, 1.0], [6.36, -0.98, 0.98], [6.35, 2.15, 0.99], [6.36, 5.3, 1.01], [6.37, -4.13, 1.01], [9.49, 2.17, 1.01], [3.21, -0.99, 1.0], [4.78, 3.73, 2.54], [11.08, 0.58, 2.59], [7.92, 0.58, 2.54], [7.93, 3.73, 2.55], [1.64, 0.58, 2.54], [7.93, -2.57, 2.54], [4.78, -2.56, 2.54], [4.78, 0.58, 2.52], [9.5, 2.16, 4.16], [3.21, -0.99, 4.18], [6.36, 5.3, 4.16], [6.36, -4.14, 4.14], [6.36, -0.98, 4.15], [6.36, 2.16, 4.18], [3.21, 2.16, 4.15], [9.51, -1.0, 4.18], [4.77, -2.56, 5.69], [4.78, 0.59, 5.72], [1.64, 0.57, 5.69], [7.94, -2.56, 5.69], [7.93, 0.58, 5.73], [7.93, 3.73, 5.73], [4.78, 3.73, 5.73], [11.07, 0.57, 5.71], [6.36, -0.94, 7.31], [6.36, 2.16, 7.35], [3.26, 2.16, 7.31], [9.51, -0.99, 7.36], [9.46, 2.16, 7.31], [3.21, -0.99, 7.37], [6.36, 5.26, 7.31], [6.36, -4.14, 7.22], [7.95, 0.56, 8.93], [7.95, 3.75, 8.93], [4.76, 3.76, 8.93], [11.17, 0.67, 8.73], [4.87, -2.66, 8.73], [4.76, 0.56, 8.93], [1.54, 0.67, 8.73], [7.85, -2.66, 8.73], [9.13, 2.16, 10.64], [2.28, -0.08, 11.0], [6.36, 4.93, 10.63], [6.36, -0.62, 10.63], [3.58, 2.16, 10.63], [10.43, -0.07, 11.0], [4.12, -1.91, 11.0], [8.59, -1.9, 11.0], [6.36, -4.15, 10.59]], "top_of_the_easiest_route_A": [[6.43, -4.07, 19.22], [6.33, -6.25, 19.46], [2.11, 0.07, 19.35], [2.19, -2.01, 19.34], [4.27, -2.09, 19.35], [4.25, -4.17, 19.46], [10.57, 0.07, 19.35], [10.54, -2.02, 19.36], [6.41, 4.2, 19.25], [6.34, 2.15, 19.35], [8.4, 2.21, 19.25], [8.48, 0.04, 19.36], [8.42, -2.08, 19.26], [2.19, 2.15, 19.35], [4.27, 2.18, 19.27], [4.27, 0.07, 19.15], [6.38, 0.07, 19.27], [6.35, -2.0, 19.35], [5.86, 5.15, 21.56], [5.78, -4.72, 21.58], [9.35, 1.66, 21.56], [2.71, -1.48, 21.5], [2.71, 1.81, 21.5], [9.28, -1.22, 21.51], [6.01, -1.49, 21.5], [6.02, 1.83, 21.51], [6.31, 2.23, 12.84], [6.33, 0.12, 12.97], [8.34, 0.17, 12.99], [8.37, -2.01, 13.01], [4.18, 4.23, 12.96], [4.18, 2.21, 12.81], [4.33, 0.18, 12.96], [4.24, -2.01, 12.98], [6.29, -2.03, 13.03], [6.31, -4.14, 12.9], [8.37, -4.09, 12.94], [2.13, 0.08, 13.01], [2.13, -2.1, 12.97], [8.46, 2.18, 12.82], [4.27, -4.15, 12.93], [10.51, 0.06, 12.97], [6.32, -6.2, 12.96], [6.33, 4.3, 12.86], [6.34, 0.11, 15.08], [6.33, -2.02, 15.09], [8.42, -2.02, 15.06], [2.13, 2.18, 15.05], [4.23, 2.19, 15.03], [4.23, 0.09, 15.04], [4.24, -2.02, 15.03], [4.23, -4.13, 15.07], [6.33, -4.14, 15.11], [0.03, 0.07, 15.07], [2.13, 0.08, 15.02], [2.14, -2.02, 15.05], [8.43, 2.18, 15.07], [8.43, 0.08, 15.07], [10.54, 0.07, 15.04], [10.53, -2.02, 15.05], [6.33, 4.28, 15.04], [6.34, 2.19, 15.02], [6.32, -2.01, 17.19], [6.35, -4.13, 17.18], [2.16, 2.15, 17.2], [2.13, 0.07, 17.2], [4.23, 0.06, 17.19], [4.24, -2.04, 17.2], [4.25, -4.15, 17.25], [10.55, 0.08, 17.22], [6.32, -6.24, 17.24], [6.35, 4.27, 17.17], [2.17, -2.01, 17.18], [8.45, 2.17, 17.18], [8.48, 0.07, 17.2], [8.45, -2.03, 17.18], [10.55, -2.0, 17.2], [4.24, 2.18, 17.18], [6.33, 2.16, 17.18], [6.35, 0.08, 17.2], [1.28, 0.18, 23.03], [7.56, -2.97, 23.0], [4.41, -2.95, 23.03], [4.41, 0.18, 22.96], [4.42, 3.31, 22.99], [10.7, 0.17, 23.18], [7.54, 0.18, 23.0], [7.56, 3.32, 23.01], [3.26, 2.13, 0.98], [9.53, -1.03, 0.98], [6.39, -1.01, 0.98], [6.39, 2.12, 0.98], [6.41, 5.27, 1.0], [6.41, -4.16, 1.0], [9.53, 2.14, 1.0], [3.25, -1.01, 0.99], [4.84, 3.69, 2.53], [11.14, 0.55, 2.58], [7.98, 0.55, 2.54], [7.99, 3.7, 2.55], [1.69, 0.54, 2.54], [7.99, -2.6, 2.53], [4.84, -2.6, 2.54], [4.84, 0.55, 2.52], [9.57, 2.11, 4.15], [3.28, -1.04, 4.15], [6.43, 5.25, 4.14], [6.43, -4.19, 4.12], [6.43, -1.04, 4.14], [6.43, 2.1, 4.15], [3.29, 2.11, 4.14], [9.58, -1.05, 4.14], [4.86, -2.62, 5.69], [4.87, 0.51, 5.74], [1.73, 0.51, 5.68], [8.03, -2.62, 5.67], [8.02, 0.52, 5.72], [8.03, 3.67, 5.72], [4.88, 3.67, 5.7], [11.16, 0.52, 5.69], [6.49, -1.05, 7.3], [6.46, 2.07, 7.3], [3.36, 2.08, 7.28], [9.64, -1.06, 7.29], [9.57, 2.1, 7.3], [3.32, -1.06, 7.32], [6.46, 5.19, 7.28], [6.46, -4.21, 7.2], [8.09, 0.37, 8.89], [8.08, 3.72, 8.92], [4.9, 3.65, 8.84], [11.3, 0.61, 8.72], [5.04, -2.74, 8.77], [4.78, 0.36, 9.01], [1.6, 0.62, 8.74], [8.14, -2.75, 8.77], [9.29, 2.16, 10.5], [2.32, -0.09, 11.0], [6.39, 4.78, 10.68], [6.39, -4.27, 10.59], [6.46, 1.84, 10.11], [3.51, 2.27, 10.55], [4.2, -1.85, 10.92], [7.93, -1.74, 10.93], [10.35, -0.28, 10.88]]}, "run_times": ["search for forms and paths on the learned potential PET-MAD, 42 runs (127 to 147 atoms): 2 to 3,672 s each on 8 vCPUs (AMD EPYC, AMD EPYC 9755, Intel Xeon).", "search for forms and paths on the learned potential PET-MAD, 4 runs (145 to 147 atoms): 45 to 8,111 s each on 16 vCPUs (AMD EPYC, AMD EPYC 9755, Intel Xeon).", "r²SCAN relaxations of forms, paths and saddles in the DFT code, 106 runs (127 to 147 atoms): 191 to 11,681 s each on 8 vCPUs (AMD EPYC, AMD EPYC 9755, Intel Xeon, Intel Xeon 6975P-C).", "r²SCAN single point, with a search for lower electronic states, in the DFT code, 22 runs (127 to 147 atoms): 36 to 62 s each on one H100.", "PBEsol stresses of the perfect crystal, for its lattice, in the DFT code (1 atoms): 5 s on 16 vCPUs (AMD EPYC).", "PBEsol single point, with a search for lower electronic states, in the DFT code, 12 runs (127 to 147 atoms): 25 to 43 s each on one H100.", "RPBE stresses of the perfect crystal, for its lattice, in the DFT code (1 atoms): 4 s on 16 vCPUs (AMD EPYC).", "RPBE single point, with a search for lower electronic states, in the DFT code, 12 runs (127 to 147 atoms): 19 to 33 s each on one H100.", "r²SCAN relaxations of forms, paths and saddles in the DFT code, 19 runs (145 to 147 atoms): 12 to 138 s each on one H100.", "force constants on the learned potential PET-MAD, from which DFT's optimiser starts, 14 runs (145 to 147 atoms): 42 to 69 s each on 8 vCPUs (AMD EPYC 9755).", "r²SCAN single point, with a search for lower electronic states, in the DFT code (146 atoms): 46 s on one H200.", "PBEsol single point, with a search for lower electronic states, in the DFT code (146 atoms): 37 s on one H200.", "RPBE single point, with a search for lower electronic states, in the DFT code (146 atoms): 33 s on one H200.", "r²SCAN single point, with a search for lower electronic states, in the DFT code (128 atoms): 387 s on 16 vCPUs (AMD EPYC).", "PBEsol single point, with a search for lower electronic states, in the DFT code (128 atoms): 217 s on 16 vCPUs (AMD EPYC).", "RPBE single point, with a search for lower electronic states, in the DFT code (128 atoms): 160 s on 16 vCPUs (AMD EPYC)."]}